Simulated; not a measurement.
{"material": "amorphous Al₀.₅Mg₀.₅O₀.₉₁N₀.₂₃ on 4H-SiC", "family": "amorphous insulators on GaN and silicon carbide", "design": {"channel": "4H-SiC", "host": "Al", "guest": "Mg", "share": 0.5, "nitrogen": 0.2}, "what": "one periodic stack of amorphous Al₀.₅Mg₀.₅O₀.₉₁N₀.₂₃ and 4H-SiC(0001), with two interfaces", "formula": "Al29Mg29C120H24N15O62Si120", "method": "Quenched from the melt with the learned potential PET-MAD, and partly relaxed in r²SCAN with the channel's inner planes held. The barriers use this stack's line-up, HSE06 edges for the channel, and dielectric-dependent PBE0 edges for the vibrating glass. The channel is two mirrored halves, whose backs are capped with hydrogen and face each other across a gap.", "check_against_measurements": {"summary": "Barriers for holes were compared with 18 photoemission values from three groups, mostly of simple oxides on GaN. A change of insulator within one group's values was 0.63 eV off, against 1.03 eV for predicting no change, but among the metal oxides alone it was hardly better than predicting no change. Barriers for electrons failed the same check (1.6 eV off, no better than no change), and oxynitrides, the interface's own dipole and the other properties are unchecked.", "properties": {"barrier for holes": {"bar": "missed, with an error in a change of 0.63 eV, where 0.5 was allowed and predicting no change gives 1.03", "least_change_taken_as_resolved": "0.65 eV"}}, "failed": {"barrier for electrons": "an error in a change of 1.63 eV, against a bar of 0.50 and 1.60 for predicting no change"}}, "known_limit": "Against 12 measured cases on GaN and SiC, ten of this method's conduction edges were within about 0.8 eV, as often high as low. MgO's was about 3 eV too low, and that of an oxide of Al and Ti 1.5 eV too high. So a change in the barrier for electrons between insulators was no better than predicting none.", "caveats": ["By our own rule, a cell is partly crystallised if its cations' strongest Bragg peak is over half a perfect crystal's. Glassy ones have 0.15 to 0.4 of it, and some lie between.", "The hybrid's gaps of these glasses can miss those of real films by about 2 eV either way. Silica's is 9.9 eV against a measured 8.9 (Afanas'ev and Stesmans, 2000), and MgO's barriers on GaN are 2.3 eV for holes and 0.1 for electrons, against a measured 1.2 and 2.8 (Supardan and colleagues, 2019)."], "why_null": "On GaN, this method put the conduction edge about 3 eV too low for MgO, and 1.5 eV too high for an oxide of Al and Ti, so it gives no barrier for electrons for insulators like those.", "against_photoemission": "This very pair wasn't compared. In the check's Al₂O₃ on 4H-SiC, the insulator's conduction edge over the channel's valence edge is 0.82 eV below one group's measured value, and the barrier for holes is 0.71 eV above one group's measured value. In the check's Al₂Hf₂O₇ on 4H-SiC, the insulator's conduction edge over the channel's valence edge is 0.24 eV below one group's measured value, and the barrier for holes is 1.01 eV above one group's measured value. Nitrogen moves the valence edge, and this design may miss by another amount.", "quench_ps": 13.8, "partly_crystallised": false, "strongest_bragg_peak_of_the_cations": 0.326, "barriers_ev": {"electrons": null, "holes": 1.397}, "r2scan_gap_at_one_k_point_ev": 2.314, "largest_force_left_ev_angstrom": 0.121, "structure_from_learned_potential": {"lattice_angstrom": [[9.228, 5.328, 0.0], [-9.228, 5.328, 0.0], [0.0, 0.0, 45.017]], "sites_fractional": [["Si", 0.0031, 0.5033, 0.6096], ["Si", 0.17, 0.8393, 0.6077], ["Si", 0.003, 0.0051, 0.6082], ["Si", 0.1704, 0.3427, 0.6099], ["Si", 0.3378, 0.6718, 0.6092], ["Si", 0.3375, 0.1728, 0.6084], ["Si", 0.4996, 0.5042, 0.6087], ["Si", 0.6683, 0.8384, 0.6097], ["Si", 0.5044, 0.002, 0.6091], ["Si", 0.669, 0.3397, 0.6094], ["Si", 0.8416, 0.6783, 0.6111], ["Si", 0.8383, 0.1765, 0.6091], ["C", 0.1698, 0.6707, 0.5957], ["C", 0.3382, 0.0048, 0.595], ["C", 0.1695, 0.1726, 0.5953], ["C", 0.3363, 0.5062, 0.5946], ["C", 0.5033, 0.8365, 0.5949], ["C", 0.5024, 0.339, 0.5948], ["C", 0.6699, 0.6717, 0.5963], ["C", 0.8347, 0.0048, 0.5958], ["C", 0.6686, 0.1712, 0.5956], ["C", 0.8376, 0.507, 0.596], ["C", 0.0044, 0.8398, 0.5942], ["C", 0.0031, 0.3392, 0.5945], ["Si", 0.1669, 0.6668, 0.5531], ["Si", 0.3342, 0.0009, 0.5528], ["Si", 0.167, 0.1677, 0.5531], ["Si", 0.3336, 0.501, 0.5528], ["Si", 0.5006, 0.8335, 0.5528], ["Si", 0.5004, 0.3344, 0.5528], ["Si", 0.6672, 0.6675, 0.5535], ["Si", 0.8332, 0.0006, 0.5532], ["Si", 0.6669, 0.1675, 0.5532], ["Si", 0.8341, 0.5013, 0.5535], ["Si", 0.0004, 0.834, 0.5526], ["Si", 0.0003, 0.3343, 0.5529], ["C", 0.1667, 0.5, 0.539], ["C", 0.3333, 0.8333, 0.539], ["C", 0.1667, 1.0, 0.539], ["C", 0.3333, 0.3333, 0.539], ["C", 0.5, 0.6667, 0.539], ["C", 0.5, 0.1667, 0.539], ["C", 0.6667, 0.5, 0.539], ["C", 0.8333, 0.8333, 0.539], ["C", 0.6667, 1.0, 0.539], ["C", 0.8333, 0.3333, 0.539], ["C", 0.0, 0.6667, 0.539], ["C", 0.0, 0.1667, 0.539], ["Si", 0.1667, 0.5, 0.4969], ["Si", 0.3333, 0.8333, 0.4969], ["Si", 0.1667, 1.0, 0.4969], ["Si", 0.3333, 0.3333, 0.4969], ["Si", 0.5, 0.6667, 0.4969], ["Si", 0.5, 0.1667, 0.4969], ["Si", 0.6667, 0.5, 0.4969], ["Si", 0.8333, 0.8333, 0.4969], ["Si", 0.6667, 1.0, 0.4969], ["Si", 0.8333, 0.3333, 0.4969], ["Si", 0.0, 0.6667, 0.4969], ["Si", 0.0, 0.1667, 0.4969], ["C", 0.1667, 0.6667, 0.4829], ["C", 0.3333, 0.0, 0.4829], ["C", 0.1667, 0.1667, 0.4829], ["C", 0.3333, 0.5, 0.4829], ["C", 0.5, 0.8333, 0.4829], ["C", 0.5, 0.3333, 0.4829], ["C", 0.6667, 0.6667, 0.4829], ["C", 0.8333, 0.0, 0.4829], ["C", 0.6667, 0.1667, 0.4829], ["C", 0.8333, 0.5, 0.4829], ["C", 0.0, 0.8333, 0.4829], ["C", 0.0, 0.3333, 0.4829], ["Si", 0.1667, 0.6667, 0.4409], ["Si", 0.3333, 0.0, 0.4409], ["Si", 0.1667, 0.1667, 0.4409], ["Si", 0.3333, 0.5, 0.4409], ["Si", 0.5, 0.8333, 0.4409], ["Si", 0.5, 0.3333, 0.4409], ["Si", 0.6667, 0.6667, 0.4409], ["Si", 0.8333, 0.0, 0.4409], ["Si", 0.6667, 0.1667, 0.4409], ["Si", 0.8333, 0.5, 0.4409], ["Si", 0.0, 0.8333, 0.4409], ["Si", 0.0, 0.3333, 0.4409], ["C", 1.0, 0.5, 0.4271], ["C", 0.1667, 0.8333, 0.4271], ["C", 0.0, 0.0, 0.4271], ["C", 0.1667, 0.3333, 0.4271], ["C", 0.3333, 0.6667, 0.4271], ["C", 0.3333, 0.1667, 0.4271], ["C", 0.5, 0.5, 0.4271], ["C", 0.6667, 0.8333, 0.4271], ["C", 0.5, 1.0, 0.4271], ["C", 0.6667, 0.3333, 0.4271], ["C", 0.8333, 0.6667, 0.4271], ["C", 0.8333, 0.1667, 0.4271], ["Si", 1.0, 0.5, 0.385], ["Si", 0.1667, 0.8333, 0.385], ["Si", 0.0, 0.0, 0.385], ["Si", 0.1667, 0.3333, 0.385], ["Si", 0.3333, 0.6667, 0.385], ["Si", 0.3333, 0.1667, 0.385], ["Si", 0.5, 0.5, 0.385], ["Si", 0.6667, 0.8333, 0.385], ["Si", 0.5, 1.0, 0.385], ["Si", 0.6667, 0.3333, 0.385], ["Si", 0.8333, 0.6667, 0.385], ["Si", 0.8333, 0.1667, 0.385], ["C", 0.1667, 0.6667, 0.371], ["C", 0.3333, 0.0, 0.371], ["C", 0.1667, 0.1667, 0.371], ["C", 0.3333, 0.5, 0.371], ["C", 0.5, 0.8333, 0.371], ["C", 0.5, 0.3333, 0.371], ["C", 0.6667, 0.6667, 0.371], ["C", 0.8333, 0.0, 0.371], ["C", 0.6667, 0.1667, 0.371], ["C", 0.8333, 0.5, 0.371], ["C", 0.0, 0.8333, 0.371], ["C", 0.0, 0.3333, 0.371], ["H", 0.1667, 0.6667, 0.3472], ["H", 0.3333, 0.0, 0.3472], ["H", 0.1667, 0.1667, 0.3472], ["H", 0.3333, 0.5, 0.3472], ["H", 0.5, 0.8333, 0.3472], ["H", 0.5, 0.3333, 0.3472], ["H", 0.6667, 0.6667, 0.3472], ["H", 0.8333, 0.0, 0.3472], ["H", 0.6667, 0.1667, 0.3472], ["H", 0.8333, 0.5, 0.3472], ["H", 0.0, 0.8333, 0.3472], ["H", 0.0, 0.3333, 0.3472], ["Si", 0.9963, 0.5001, 0.0017], ["Si", 0.1686, 0.8345, 0.9979], ["Si", 0.0024, 0.0025, 0.9971], ["Si", 0.1611, 0.3308, 0.9994], ["Si", 0.3271, 0.6624, 0.0024], ["Si", 0.3336, 0.1657, 0.0007], ["Si", 0.496, 0.5036, 0.0002], ["Si", 0.6671, 0.8326, 0.001], ["Si", 0.4977, 0.9929, 0.0033], ["Si", 0.6616, 0.3306, 0.9999], ["Si", 0.8296, 0.6662, 0.9999], ["Si", 0.8238, 0.1604, 0.9985], ["C", 0.1635, 0.6677, 0.0144], ["C", 0.3318, 0.9982, 0.0142], ["C", 0.1667, 0.1653, 0.0134], ["C", 0.329, 0.4977, 0.0146], ["C", 0.498, 0.8282, 0.0155], ["C", 0.498, 0.3355, 0.0132], ["C", 0.6649, 0.6655, 0.0144], ["C", 0.8345, 0.0001, 0.0134], ["C", 0.6616, 0.1648, 0.0142], ["C", 0.8278, 0.4983, 0.0136], ["C", 0.0, 0.833, 0.012], ["C", 0.9927, 0.3301, 0.0137], ["Si", 0.1661, 0.6672, 0.0563], ["Si", 0.3322, 0.9994, 0.0563], ["Si", 0.1662, 0.1661, 0.0555], ["Si", 0.3325, 0.4993, 0.0563], ["Si", 0.5, 0.8323, 0.0569], ["Si", 0.4996, 0.3339, 0.0559], ["Si", 0.6667, 0.6666, 0.0562], ["Si", 0.8344, 0.0006, 0.0555], ["Si", 0.6666, 0.1669, 0.0562], ["Si", 0.8321, 0.4997, 0.056], ["Si", 0.0002, 0.8336, 0.0551], ["Si", 0.9985, 0.3322, 0.0556], ["C", 0.1667, 0.5, 0.0698], ["C", 0.3333, 0.8333, 0.0698], ["C", 0.1667, 1.0, 0.0698], ["C", 0.3333, 0.3333, 0.0698], ["C", 0.5, 0.6667, 0.0698], ["C", 0.5, 0.1667, 0.0698], ["C", 0.6667, 0.5, 0.0698], ["C", 0.8333, 0.8333, 0.0698], ["C", 0.6667, 1.0, 0.0698], ["C", 0.8333, 0.3333, 0.0698], ["C", 0.0, 0.6667, 0.0698], ["C", 0.0, 0.1667, 0.0698], ["Si", 0.1667, 0.5, 0.1119], ["Si", 0.3333, 0.8333, 0.1119], ["Si", 0.1667, 1.0, 0.1119], ["Si", 0.3333, 0.3333, 0.1119], ["Si", 0.5, 0.6667, 0.1119], ["Si", 0.5, 0.1667, 0.1119], ["Si", 0.6667, 0.5, 0.1119], ["Si", 0.8333, 0.8333, 0.1119], ["Si", 0.6667, 1.0, 0.1119], ["Si", 0.8333, 0.3333, 0.1119], ["Si", 0.0, 0.6667, 0.1119], ["Si", 0.0, 0.1667, 0.1119], ["C", 0.1667, 0.6667, 0.1259], ["C", 0.3333, 0.0, 0.1259], ["C", 0.1667, 0.1667, 0.1259], ["C", 0.3333, 0.5, 0.1259], ["C", 0.5, 0.8333, 0.1259], ["C", 0.5, 0.3333, 0.1259], ["C", 0.6667, 0.6667, 0.1259], ["C", 0.8333, 0.0, 0.1259], ["C", 0.6667, 0.1667, 0.1259], ["C", 0.8333, 0.5, 0.1259], ["C", 0.0, 0.8333, 0.1259], ["C", 0.0, 0.3333, 0.1259], ["Si", 0.1667, 0.6667, 0.1678], ["Si", 0.3333, 0.0, 0.1678], ["Si", 0.1667, 0.1667, 0.1678], ["Si", 0.3333, 0.5, 0.1678], ["Si", 0.5, 0.8333, 0.1678], ["Si", 0.5, 0.3333, 0.1678], ["Si", 0.6667, 0.6667, 0.1678], ["Si", 0.8333, 0.0, 0.1678], ["Si", 0.6667, 0.1667, 0.1678], ["Si", 0.8333, 0.5, 0.1678], ["Si", 0.0, 0.8333, 0.1678], ["Si", 0.0, 0.3333, 0.1678], ["C", 1.0, 0.5, 0.1817], ["C", 0.1667, 0.8333, 0.1817], ["C", 0.0, 0.0, 0.1817], ["C", 0.1667, 0.3333, 0.1817], ["C", 0.3333, 0.6667, 0.1817], ["C", 0.3333, 0.1667, 0.1817], ["C", 0.5, 0.5, 0.1817], ["C", 0.6667, 0.8333, 0.1817], ["C", 0.5, 1.0, 0.1817], ["C", 0.6667, 0.3333, 0.1817], ["C", 0.8333, 0.6667, 0.1817], ["C", 0.8333, 0.1667, 0.1817], ["Si", 1.0, 0.5, 0.2237], ["Si", 0.1667, 0.8333, 0.2237], ["Si", 0.0, 0.0, 0.2237], ["Si", 0.1667, 0.3333, 0.2237], ["Si", 0.3333, 0.6667, 0.2237], ["Si", 0.3333, 0.1667, 0.2237], ["Si", 0.5, 0.5, 0.2237], ["Si", 0.6667, 0.8333, 0.2237], ["Si", 0.5, 1.0, 0.2237], ["Si", 0.6667, 0.3333, 0.2237], ["Si", 0.8333, 0.6667, 0.2237], ["Si", 0.8333, 0.1667, 0.2237], ["C", 0.1667, 0.6667, 0.2377], ["C", 0.3333, 0.0, 0.2377], ["C", 0.1667, 0.1667, 0.2377], ["C", 0.3333, 0.5, 0.2377], ["C", 0.5, 0.8333, 0.2377], ["C", 0.5, 0.3333, 0.2377], ["C", 0.6667, 0.6667, 0.2377], ["C", 0.8333, 0.0, 0.2377], ["C", 0.6667, 0.1667, 0.2377], ["C", 0.8333, 0.5, 0.2377], ["C", 0.0, 0.8333, 0.2377], ["C", 0.0, 0.3333, 0.2377], ["H", 0.1667, 0.6667, 0.2615], ["H", 0.3333, 0.0, 0.2615], ["H", 0.1667, 0.1667, 0.2615], ["H", 0.3333, 0.5, 0.2615], ["H", 0.5, 0.8333, 0.2615], ["H", 0.5, 0.3333, 0.2615], ["H", 0.6667, 0.6667, 0.2615], ["H", 0.8333, 0.0, 0.2615], ["H", 0.6667, 0.1667, 0.2615], ["H", 0.8333, 0.5, 0.2615], ["H", 0.0, 0.8333, 0.2615], ["H", 0.0, 0.3333, 0.2615], ["Mg", 0.9758, 0.6011, 0.788], ["Al", 0.501, 0.8445, 0.6714], ["N", 0.0535, 0.0474, 0.7993], ["Mg", 0.8194, 0.0251, 0.6708], ["O", 0.6884, 0.1551, 0.7449], ["O", 0.8542, 0.3502, 0.6951], ["Al", 0.1791, 0.8645, 0.7134], ["Al", 0.2629, 0.7553, 0.7644], ["O", 0.7119, 0.9408, 0.7829], ["O", 0.4987, 0.5171, 0.9632], ["O", 0.9418, 0.3447, 0.8668], ["O", 0.1273, 0.5765, 0.7519], ["O", 0.9959, 0.1793, 0.6894], ["Mg", 0.6791, 0.3136, 0.7662], ["Al", 0.1278, 0.1872, 0.9371], ["Mg", 0.6739, 0.8214, 0.8804], ["Al", 0.7378, 0.0095, 0.7438], ["Mg", 0.9839, 0.8258, 0.9351], ["O", 0.9586, 0.1521, 0.9162], ["O", 0.5113, 0.0946, 0.919], ["O", 0.1458, 0.5202, 0.9186], ["Al", 0.3475, 0.8761, 0.8262], ["Al", 0.0107, 0.0069, 0.8384], ["O", 0.5102, 0.1678, 0.6996], ["N", 0.2875, 0.2915, 0.9125], ["O", 0.439, 0.7787, 0.7515], ["N", 0.0099, 0.6677, 0.9107], ["O", 0.3427, 0.3399, 0.6933], ["O", 0.6417, 0.6695, 0.7443], ["Mg", 0.1466, 0.7947, 0.8751], ["O", 0.0769, 0.2703, 0.7503], ["N", 0.7984, 0.1449, 0.9606], ["Mg", 0.5132, 0.3461, 0.67], ["N", 0.1565, 0.3326, 0.9626], ["Al", 0.0863, 0.4471, 0.8365], ["O", 0.3564, 0.5037, 0.7465], ["Al", 0.006, 0.3323, 0.6698], ["O", 0.4904, 0.5047, 0.646], ["O", 0.5191, 0.5491, 0.7984], ["O", 0.4861, 0.9668, 0.966], ["Al", 0.3287, 0.4824, 0.6719], ["O", 0.8158, 0.8855, 0.8429], ["Al", 0.0265, 0.8578, 0.6648], ["O", 0.0068, 0.5006, 0.6471], ["Mg", 0.4639, 0.9653, 0.727], ["O", 0.2976, 0.2403, 0.7713], ["O", 0.1647, 0.4851, 0.6972], ["Mg", 0.3053, 0.4929, 0.9356], ["Al", 0.5416, 0.0532, 0.8793], ["O", 0.8423, 0.6885, 0.7997], ["Mg", 0.3768, 0.4883, 0.8315], ["O", 0.3442, 0.1753, 0.645], ["O", 0.4993, 0.984, 0.6456], ["N", 0.66, 0.827, 0.9628], ["Al", 0.4891, 0.6677, 0.7292], ["O", 0.8296, 0.5187, 0.7506], ["Mg", 0.4693, 0.3416, 0.9375], ["Al", 0.439, 0.4203, 0.7678], ["Al", 0.6912, 0.2063, 0.9386], ["Al", 0.6753, 0.531, 0.8109], ["O", 0.346, 0.6808, 0.6465], ["O", 0.6837, 0.5235, 0.6937], ["Al", 0.1316, 0.2347, 0.7856], ["N", 0.6464, 0.984, 0.7016], ["N", 0.857, 0.7004, 0.6489], ["Mg", 0.359, 0.0227, 0.6674], ["Mg", 0.5647, 0.4855, 0.876], ["O", 0.5188, 0.6338, 0.8627], ["Al", 0.0146, 0.506, 0.8911], ["Al", 0.8332, 0.9926, 0.9419], ["Mg", 0.8729, 0.7349, 0.8438], ["O", 0.462, 0.7291, 0.9146], ["O", 0.0038, 0.9999, 0.6453], ["Al", 0.4729, 0.2228, 0.8312], ["O", 0.9455, 0.4485, 0.8149], ["Mg", 0.8696, 0.8847, 0.7787], ["O", 0.1801, 0.3888, 0.8087], ["Al", 0.4907, 0.8088, 0.9491], ["Mg", 0.1711, 0.1781, 0.6676], ["Mg", 0.5381, 0.7495, 0.7871], ["Mg", 0.9843, 0.3356, 0.9428], ["Al", 0.1748, 0.4468, 0.7363], ["O", 0.3663, 0.8955, 0.8678], ["N", 0.1881, 0.8422, 0.9583], ["O", 0.385, 0.3138, 0.8496], ["N", 0.1505, 0.0014, 0.6957], ["Mg", 0.8319, 0.5079, 0.6671], ["N", 0.7022, 0.0314, 0.8739], ["Mg", 0.3739, 0.2144, 0.7223], ["O", 0.5448, 0.3756, 0.7448], ["N", 0.0061, 0.0091, 0.9586], ["Mg", 0.2318, 0.028, 0.7846], ["O", 0.3252, 0.6679, 0.9653], ["Al", 0.6893, 0.1841, 0.7036], ["O", 0.8695, 0.9605, 0.7384], ["O", 0.2316, 0.4481, 0.863], ["Mg", 0.1771, 0.6694, 0.6698], ["O", 0.6536, 0.3238, 0.9624], ["O", 0.0629, 0.8887, 0.8546], ["O", 0.7294, 0.5367, 0.8498], ["O", 0.7936, 0.8293, 0.9167], ["O", 0.9969, 0.5156, 0.9653], ["O", 0.6669, 0.3489, 0.6453], ["O", 0.8506, 0.1905, 0.6453], ["O", 0.171, 0.8451, 0.645], ["Mg", 0.3484, 0.6585, 0.8765], ["O", 0.6609, 0.8428, 0.6477], ["Mg", 0.0433, 0.1041, 0.7225], ["Al", 0.3629, 0.0101, 0.9474], ["O", 0.051, 0.1557, 0.8621], ["Al", 0.8972, 0.1647, 0.8794], ["N", 0.6157, 0.3418, 0.8055], ["O", 0.2041, 0.7544, 0.8014], ["O", 0.4783, 0.8257, 0.8202], ["O", 0.3532, 0.158, 0.9635], ["O", 0.1348, 0.6151, 0.8605], ["Al", 0.6938, 0.543, 0.7318], ["Al", 0.6681, 0.6728, 0.9409], ["Al", 0.2343, 0.2888, 0.8739], ["Mg", 0.8124, 0.5137, 0.9322], ["Mg", 0.6632, 0.6645, 0.6672], ["O", 0.3639, 0.0461, 0.8172], ["O", 0.8305, 0.3498, 0.9174], ["O", 0.0393, 0.6977, 0.6975], ["N", 0.1736, 0.3574, 0.6472], ["N", 0.2694, 0.9192, 0.7492], ["Al", 0.1279, 0.6562, 0.9409], ["O", 0.6358, 0.5179, 0.9172], ["O", 0.3343, 0.8485, 0.6928], ["Mg", 0.7692, 0.3641, 0.8399], ["Mg", 0.6889, 0.9594, 0.8276], ["Mg", 0.9685, 0.5225, 0.722], ["O", 0.4775, 0.6651, 0.6907], ["O", 0.5793, 0.2128, 0.8606], ["O", 0.8175, 0.6646, 0.9625]]}, "structure_after_r2scan": {"lattice_angstrom": [[9.228, 5.328, 0.0], [-9.228, 5.328, 0.0], [0.0, 0.0, 45.017]], "sites_fractional": [["Si", 0.0015, 0.5, 0.6092], ["Si", 0.1689, 0.8364, 0.6075], ["Si", 0.0018, 0.0017, 0.6081], ["Si", 0.169, 0.34, 0.61], ["Si", 0.337, 0.6697, 0.6087], ["Si", 0.3365, 0.1693, 0.6082], ["Si", 0.4989, 0.5007, 0.6082], ["Si", 0.6666, 0.835, 0.6092], ["Si", 0.5033, 0.9993, 0.6088], ["Si", 0.668, 0.3367, 0.6089], ["Si", 0.8401, 0.6751, 0.6108], ["Si", 0.8373, 0.1731, 0.6089], ["C", 0.1686, 0.6681, 0.5955], ["C", 0.3371, 0.0021, 0.5948], ["C", 0.1685, 0.1702, 0.5954], ["C", 0.3354, 0.5036, 0.5946], ["C", 0.5023, 0.8344, 0.5945], ["C", 0.5013, 0.3359, 0.5945], ["C", 0.6686, 0.6687, 0.596], ["C", 0.8337, 0.0019, 0.5956], ["C", 0.668, 0.1686, 0.5954], ["C", 0.8366, 0.5044, 0.5957], ["C", 0.0034, 0.8371, 0.594], ["C", 0.0022, 0.3364, 0.5944], ["Si", 0.1667, 0.6663, 0.553], ["Si", 0.3341, 0.0004, 0.5528], ["Si", 0.1669, 0.1674, 0.5532], ["Si", 0.3335, 0.5005, 0.5529], ["Si", 0.5005, 0.8332, 0.5527], ["Si", 0.5001, 0.3338, 0.5528], ["Si", 0.667, 0.6669, 0.5534], ["Si", 0.8331, 0.0001, 0.5532], ["Si", 0.6668, 0.167, 0.5532], ["Si", 0.834, 0.501, 0.5535], ["Si", 0.0003, 0.8336, 0.5526], ["Si", 0.0003, 0.3339, 0.5529], ["C", 0.1667, 0.5, 0.539], ["C", 0.3333, 0.8333, 0.539], ["C", 0.1667, 1.0, 0.539], ["C", 0.3333, 0.3333, 0.539], ["C", 0.5, 0.6667, 0.539], ["C", 0.5, 0.1667, 0.539], ["C", 0.6667, 0.5, 0.539], ["C", 0.8333, 0.8333, 0.539], ["C", 0.6667, 1.0, 0.539], ["C", 0.8333, 0.3333, 0.539], ["C", 0.0, 0.6667, 0.539], ["C", 0.0, 0.1667, 0.539], ["Si", 0.1667, 0.5, 0.4969], ["Si", 0.3333, 0.8333, 0.4969], ["Si", 0.1667, 1.0, 0.4969], ["Si", 0.3333, 0.3333, 0.4969], ["Si", 0.5, 0.6667, 0.4969], ["Si", 0.5, 0.1667, 0.4969], ["Si", 0.6667, 0.5, 0.4969], ["Si", 0.8333, 0.8333, 0.4969], ["Si", 0.6667, 1.0, 0.4969], ["Si", 0.8333, 0.3333, 0.4969], ["Si", 0.0, 0.6667, 0.4969], ["Si", 0.0, 0.1667, 0.4969], ["C", 0.1667, 0.6667, 0.4829], ["C", 0.3333, 0.0, 0.4829], ["C", 0.1667, 0.1667, 0.4829], ["C", 0.3333, 0.5, 0.4829], ["C", 0.5, 0.8333, 0.4829], ["C", 0.5, 0.3333, 0.4829], ["C", 0.6667, 0.6667, 0.4829], ["C", 0.8333, 0.0, 0.4829], ["C", 0.6667, 0.1667, 0.4829], ["C", 0.8333, 0.5, 0.4829], ["C", 0.0, 0.8333, 0.4829], ["C", 0.0, 0.3333, 0.4829], ["Si", 0.1667, 0.6667, 0.4409], ["Si", 0.3333, 0.0, 0.4409], ["Si", 0.1667, 0.1667, 0.4409], ["Si", 0.3333, 0.5, 0.4409], ["Si", 0.5, 0.8333, 0.4409], ["Si", 0.5, 0.3333, 0.4409], ["Si", 0.6667, 0.6667, 0.4409], ["Si", 0.8333, 0.0, 0.4409], ["Si", 0.6667, 0.1667, 0.4409], ["Si", 0.8333, 0.5, 0.4409], ["Si", 0.0, 0.8333, 0.4409], ["Si", 0.0, 0.3333, 0.4409], ["C", 1.0, 0.5, 0.4271], ["C", 0.1667, 0.8333, 0.4271], ["C", 0.0, 0.0, 0.4271], ["C", 0.1667, 0.3333, 0.4271], ["C", 0.3333, 0.6667, 0.4271], ["C", 0.3333, 0.1667, 0.4271], ["C", 0.5, 0.5, 0.4271], ["C", 0.6667, 0.8333, 0.4271], ["C", 0.5, 1.0, 0.4271], ["C", 0.6667, 0.3333, 0.4271], ["C", 0.8333, 0.6667, 0.4271], ["C", 0.8333, 0.1667, 0.4271], ["Si", 1.0, 0.5, 0.385], ["Si", 0.1667, 0.8333, 0.385], ["Si", 0.0, 0.0, 0.385], ["Si", 0.1667, 0.3333, 0.385], ["Si", 0.3333, 0.6667, 0.385], ["Si", 0.3333, 0.1667, 0.385], ["Si", 0.5, 0.5, 0.385], ["Si", 0.6667, 0.8333, 0.385], ["Si", 0.5, 1.0, 0.385], ["Si", 0.6667, 0.3333, 0.385], ["Si", 0.8333, 0.6667, 0.385], ["Si", 0.8333, 0.1667, 0.385], ["C", 0.1667, 0.6667, 0.371], ["C", 0.3333, 0.0, 0.371], ["C", 0.1667, 0.1667, 0.371], ["C", 0.3333, 0.5, 0.371], ["C", 0.5, 0.8333, 0.371], ["C", 0.5, 0.3333, 0.371], ["C", 0.6667, 0.6667, 0.371], ["C", 0.8333, 0.0, 0.371], ["C", 0.6667, 0.1667, 0.371], ["C", 0.8333, 0.5, 0.371], ["C", 0.0, 0.8333, 0.371], ["C", 0.0, 0.3333, 0.371], ["H", 0.1667, 0.6667, 0.3472], ["H", 0.3333, 0.0, 0.3472], ["H", 0.1667, 0.1667, 0.3472], ["H", 0.3333, 0.5, 0.3472], ["H", 0.5, 0.8333, 0.3472], ["H", 0.5, 0.3333, 0.3472], ["H", 0.6667, 0.6667, 0.3472], ["H", 0.8333, 0.0, 0.3472], ["H", 0.6667, 0.1667, 0.3472], ["H", 0.8333, 0.5, 0.3472], ["H", 0.0, 0.8333, 0.3472], ["H", 0.0, 0.3333, 0.3472], ["Si", 0.9965, 0.4983, 0.0014], ["Si", 0.1684, 0.8319, 0.9974], ["Si", 0.0026, 0.0001, 0.997], ["Si", 0.1619, 0.3289, 0.9989], ["Si", 0.3271, 0.6602, 0.0023], ["Si", 0.3341, 0.1635, 0.0005], ["Si", 0.4962, 0.5014, 0.0001], ["Si", 0.6671, 0.8308, 0.0006], ["Si", 0.4975, 0.9908, 0.003], ["Si", 0.662, 0.3289, 0.9995], ["Si", 0.8295, 0.6641, 0.9997], ["Si", 0.8239, 0.1585, 0.998], ["C", 0.1636, 0.6657, 0.0143], ["C", 0.3319, 0.9962, 0.014], ["C", 0.1671, 0.1635, 0.0132], ["C", 0.3293, 0.4959, 0.0144], ["C", 0.4981, 0.8268, 0.0154], ["C", 0.4984, 0.3336, 0.013], ["C", 0.6651, 0.6639, 0.0143], ["C", 0.8344, 0.9985, 0.0132], ["C", 0.6616, 0.1631, 0.0139], ["C", 0.8282, 0.4967, 0.0135], ["C", 0.9999, 0.8309, 0.0118], ["C", 0.9935, 0.3288, 0.0133], ["Si", 0.166, 0.6669, 0.0561], ["Si", 0.3322, 0.9989, 0.0561], ["Si", 0.1664, 0.1658, 0.0553], ["Si", 0.3325, 0.4989, 0.0561], ["Si", 0.5, 0.832, 0.0568], ["Si", 0.4996, 0.3336, 0.0557], ["Si", 0.6665, 0.6663, 0.056], ["Si", 0.8344, 0.0002, 0.0553], ["Si", 0.6663, 0.1665, 0.056], ["Si", 0.8319, 0.4992, 0.0558], ["Si", 0.0003, 0.8332, 0.0549], ["Si", 0.9985, 0.3318, 0.0554], ["C", 0.1667, 0.5, 0.0698], ["C", 0.3333, 0.8333, 0.0698], ["C", 0.1667, 1.0, 0.0698], ["C", 0.3333, 0.3333, 0.0698], ["C", 0.5, 0.6667, 0.0698], ["C", 0.5, 0.1667, 0.0698], ["C", 0.6667, 0.5, 0.0698], ["C", 0.8333, 0.8333, 0.0698], ["C", 0.6667, 1.0, 0.0698], ["C", 0.8333, 0.3333, 0.0698], ["C", 0.0, 0.6667, 0.0698], ["C", 0.0, 0.1667, 0.0698], ["Si", 0.1667, 0.5, 0.1119], ["Si", 0.3333, 0.8333, 0.1119], ["Si", 0.1667, 1.0, 0.1119], ["Si", 0.3333, 0.3333, 0.1119], ["Si", 0.5, 0.6667, 0.1119], ["Si", 0.5, 0.1667, 0.1119], ["Si", 0.6667, 0.5, 0.1119], ["Si", 0.8333, 0.8333, 0.1119], ["Si", 0.6667, 1.0, 0.1119], ["Si", 0.8333, 0.3333, 0.1119], ["Si", 0.0, 0.6667, 0.1119], ["Si", 0.0, 0.1667, 0.1119], ["C", 0.1667, 0.6667, 0.1259], ["C", 0.3333, 0.0, 0.1259], ["C", 0.1667, 0.1667, 0.1259], ["C", 0.3333, 0.5, 0.1259], ["C", 0.5, 0.8333, 0.1259], ["C", 0.5, 0.3333, 0.1259], ["C", 0.6667, 0.6667, 0.1259], ["C", 0.8333, 0.0, 0.1259], ["C", 0.6667, 0.1667, 0.1259], ["C", 0.8333, 0.5, 0.1259], ["C", 0.0, 0.8333, 0.1259], ["C", 0.0, 0.3333, 0.1259], ["Si", 0.1667, 0.6667, 0.1678], ["Si", 0.3333, 0.0, 0.1678], ["Si", 0.1667, 0.1667, 0.1678], ["Si", 0.3333, 0.5, 0.1678], ["Si", 0.5, 0.8333, 0.1678], ["Si", 0.5, 0.3333, 0.1678], ["Si", 0.6667, 0.6667, 0.1678], ["Si", 0.8333, 0.0, 0.1678], ["Si", 0.6667, 0.1667, 0.1678], ["Si", 0.8333, 0.5, 0.1678], ["Si", 0.0, 0.8333, 0.1678], ["Si", 0.0, 0.3333, 0.1678], ["C", 1.0, 0.5, 0.1817], ["C", 0.1667, 0.8333, 0.1817], ["C", 0.0, 0.0, 0.1817], ["C", 0.1667, 0.3333, 0.1817], ["C", 0.3333, 0.6667, 0.1817], ["C", 0.3333, 0.1667, 0.1817], ["C", 0.5, 0.5, 0.1817], ["C", 0.6667, 0.8333, 0.1817], ["C", 0.5, 1.0, 0.1817], ["C", 0.6667, 0.3333, 0.1817], ["C", 0.8333, 0.6667, 0.1817], ["C", 0.8333, 0.1667, 0.1817], ["Si", 1.0, 0.5, 0.2237], ["Si", 0.1667, 0.8333, 0.2237], ["Si", 0.0, 0.0, 0.2237], ["Si", 0.1667, 0.3333, 0.2237], ["Si", 0.3333, 0.6667, 0.2237], ["Si", 0.3333, 0.1667, 0.2237], ["Si", 0.5, 0.5, 0.2237], ["Si", 0.6667, 0.8333, 0.2237], ["Si", 0.5, 1.0, 0.2237], ["Si", 0.6667, 0.3333, 0.2237], ["Si", 0.8333, 0.6667, 0.2237], ["Si", 0.8333, 0.1667, 0.2237], ["C", 0.1667, 0.6667, 0.2377], ["C", 0.3333, 0.0, 0.2377], ["C", 0.1667, 0.1667, 0.2377], ["C", 0.3333, 0.5, 0.2377], ["C", 0.5, 0.8333, 0.2377], ["C", 0.5, 0.3333, 0.2377], ["C", 0.6667, 0.6667, 0.2377], ["C", 0.8333, 0.0, 0.2377], ["C", 0.6667, 0.1667, 0.2377], ["C", 0.8333, 0.5, 0.2377], ["C", 0.0, 0.8333, 0.2377], ["C", 0.0, 0.3333, 0.2377], ["H", 0.1667, 0.6667, 0.2615], ["H", 0.3333, 0.0, 0.2615], ["H", 0.1667, 0.1667, 0.2615], ["H", 0.3333, 0.5, 0.2615], ["H", 0.5, 0.8333, 0.2615], ["H", 0.5, 0.3333, 0.2615], ["H", 0.6667, 0.6667, 0.2615], ["H", 0.8333, 0.0, 0.2615], ["H", 0.6667, 0.1667, 0.2615], ["H", 0.8333, 0.5, 0.2615], ["H", 0.0, 0.8333, 0.2615], ["H", 0.0, 0.3333, 0.2615], ["Mg", 0.9733, 0.5818, 0.7864], ["Al", 0.4982, 0.8378, 0.6705], ["N", 0.0489, 0.0356, 0.7984], ["Mg", 0.8193, 0.017, 0.67], ["O", 0.6835, 0.1413, 0.7438], ["O", 0.8466, 0.3379, 0.6939], ["Al", 0.1767, 0.8555, 0.7131], ["Al", 0.2598, 0.7456, 0.7646], ["O", 0.7091, 0.9288, 0.7814], ["O", 0.4991, 0.514, 0.9629], ["O", 0.9413, 0.3331, 0.8667], ["O", 0.1207, 0.567, 0.7526], ["O", 0.9938, 0.1705, 0.6894], ["Mg", 0.674, 0.2996, 0.765], ["Al", 0.129, 0.1821, 0.937], ["Mg", 0.6798, 0.8119, 0.879], ["Al", 0.7342, 0.9963, 0.7424], ["Mg", 0.9835, 0.8214, 0.9347], ["O", 0.9599, 0.1471, 0.916], ["O", 0.5126, 0.0887, 0.9187], ["O", 0.1442, 0.5145, 0.9184], ["Al", 0.3467, 0.865, 0.8259], ["Al", 0.0103, 0.9952, 0.8376], ["O", 0.5064, 0.1586, 0.6986], ["N", 0.2874, 0.2809, 0.9121], ["O", 0.4335, 0.7658, 0.7508], ["N", 0.0073, 0.6608, 0.9103], ["O", 0.3417, 0.3316, 0.6926], ["O", 0.6316, 0.6531, 0.7435], ["Mg", 0.1457, 0.7851, 0.875], ["O", 0.0656, 0.2577, 0.7506], ["N", 0.799, 0.1416, 0.9601], ["Mg", 0.5128, 0.3361, 0.6701], ["N", 0.158, 0.3289, 0.9621], ["Al", 0.0851, 0.4359, 0.8365], ["O", 0.3464, 0.4894, 0.7457], ["Al", 0.0027, 0.325, 0.6703], ["O", 0.4902, 0.4982, 0.6454], ["O", 0.5147, 0.5329, 0.7974], ["O", 0.4849, 0.9617, 0.9658], ["Al", 0.3344, 0.4736, 0.6706], ["O", 0.8152, 0.8716, 0.8415], ["Al", 0.0236, 0.8495, 0.6648], ["O", 0.0043, 0.4961, 0.6466], ["Mg", 0.4602, 0.9527, 0.7269], ["O", 0.2893, 0.2263, 0.7689], ["O", 0.1438, 0.4737, 0.6985], ["Mg", 0.3071, 0.4922, 0.9356], ["Al", 0.5423, 0.0419, 0.8791], ["O", 0.8381, 0.6722, 0.7978], ["Mg", 0.3759, 0.4763, 0.8311], ["O", 0.3422, 0.1696, 0.6447], ["O", 0.4965, 0.9792, 0.6452], ["N", 0.661, 0.8246, 0.9623], ["Al", 0.48, 0.6524, 0.7285], ["O", 0.8252, 0.5034, 0.7489], ["Mg", 0.47, 0.3386, 0.9375], ["Al", 0.4319, 0.4074, 0.7666], ["Al", 0.6924, 0.2035, 0.938], ["Al", 0.6724, 0.5153, 0.8097], ["O", 0.3452, 0.6786, 0.6459], ["O", 0.6799, 0.5143, 0.6931], ["Al", 0.1263, 0.2226, 0.7852], ["N", 0.6422, 0.9725, 0.7005], ["N", 0.8549, 0.6949, 0.6485], ["Mg", 0.3534, 0.0139, 0.667], ["Mg", 0.5669, 0.4779, 0.8754], ["O", 0.5192, 0.6247, 0.8621], ["Al", 0.0101, 0.4959, 0.8911], ["Al", 0.8342, 0.9889, 0.9418], ["Mg", 0.8754, 0.7215, 0.8414], ["O", 0.459, 0.7157, 0.915], ["O", 0.0015, 0.9939, 0.6451], ["Al", 0.4718, 0.2103, 0.8309], ["O", 0.9435, 0.4331, 0.8143], ["Mg", 0.8662, 0.8722, 0.7778], ["O", 0.179, 0.3774, 0.8084], ["Al", 0.49, 0.8032, 0.9489], ["Mg", 0.168, 0.171, 0.6675], ["Mg", 0.5363, 0.7372, 0.7864], ["Mg", 0.9858, 0.3316, 0.9425], ["Al", 0.164, 0.4343, 0.7369], ["O", 0.3668, 0.8829, 0.8677], ["N", 0.1876, 0.8381, 0.9577], ["O", 0.3847, 0.3027, 0.8491], ["N", 0.1499, 0.9942, 0.6952], ["Mg", 0.83, 0.5018, 0.6667], ["N", 0.7029, 0.0201, 0.8734], ["Mg", 0.3665, 0.2008, 0.7219], ["O", 0.5396, 0.3629, 0.7442], ["N", 0.0062, 0.005, 0.9584], ["Mg", 0.2278, 0.0158, 0.7844], ["O", 0.3252, 0.6641, 0.9653], ["Al", 0.6837, 0.1718, 0.7027], ["O", 0.8645, 0.9445, 0.7368], ["O", 0.2316, 0.4376, 0.8626], ["Mg", 0.1742, 0.6607, 0.6694], ["O", 0.6556, 0.3218, 0.9619], ["O", 0.0641, 0.8762, 0.8527], ["O", 0.7284, 0.5248, 0.8486], ["O", 0.7947, 0.8247, 0.9164], ["O", 0.9957, 0.5119, 0.9649], ["O", 0.6659, 0.3454, 0.6447], ["O", 0.8505, 0.1837, 0.645], ["O", 0.1687, 0.84, 0.6445], ["Mg", 0.3494, 0.6492, 0.8762], ["O", 0.6574, 0.8357, 0.6471], ["Mg", 0.0405, 0.0932, 0.7226], ["Al", 0.3628, 0.0063, 0.9471], ["O", 0.0503, 0.1436, 0.8616], ["Al", 0.8978, 0.154, 0.8791], ["N", 0.6137, 0.3262, 0.8047], ["O", 0.2036, 0.7423, 0.8015], ["O", 0.4792, 0.8168, 0.8195], ["O", 0.3549, 0.1544, 0.9635], ["O", 0.1308, 0.6031, 0.8603], ["Al", 0.6886, 0.5295, 0.7313], ["Al", 0.6678, 0.6691, 0.9406], ["Al", 0.2342, 0.2778, 0.8736], ["Mg", 0.8123, 0.5091, 0.9327], ["Mg", 0.6617, 0.6578, 0.6671], ["O", 0.3617, 0.034, 0.8167], ["O", 0.8315, 0.3469, 0.9167], ["O", 0.0348, 0.6908, 0.6967], ["N", 0.1724, 0.3544, 0.6475], ["N", 0.2656, 0.9081, 0.7489], ["Al", 0.1258, 0.6514, 0.9403], ["O", 0.6364, 0.5143, 0.9169], ["O", 0.3303, 0.8394, 0.6923], ["Mg", 0.7671, 0.349, 0.8392], ["Mg", 0.6896, 0.9496, 0.8266], ["Mg", 0.9678, 0.5115, 0.7205], ["O", 0.4702, 0.6525, 0.6899], ["O", 0.5782, 0.1993, 0.86], ["O", 0.8166, 0.6613, 0.9624]]}, "definitions": "The barrier for holes is the channel's valence edge less the insulator's, and that for electrons is the insulator's conduction edge less the channel's. By our own rule, the glass's valence edge passes over one filled level for every 20 anions, which in oxides usually puts it 0.2 to 0.7 eV under the highest, and with nitrogen can put it further. Its conduction edge passes over up to as many empty levels that are spread over fewer than ten atoms.", "run_times": ["r²SCAN and HSE06 on the channel's crystal (8 atoms): 8 s on 16 vCPUs (Intel Xeon).", "melt, quench and vibrations of the glass with PET-MAD, 6 runs (128 atoms): 2,380 to 2,779 s each on 4 vCPUs (AMD EPYC).", "r²SCAN relaxation of the glass in the DFT code, 6 runs (128 atoms): 133 to 356 s each on 16 vCPUs (AMD EPYC).", "levels of the glass in the DFT code, once with HSE06 and twice with dielectric-dependent PBE0, 6 runs (128 atoms): 205 to 365 s each on 16 vCPUs (AMD EPYC, Intel Xeon).", "melt and quench of the insulator on the channel with PET-MAD, 10 runs (303 atoms): 618 to 1,662 s each on 16 vCPUs (AMD EPYC, Intel Xeon).", "r²SCAN relaxation of the stack in the DFT code, 10 runs (399 atoms): 177 to 611 s each on 16 vCPUs (Intel Xeon)."]}